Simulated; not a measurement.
{"formula": "MgHfZn17", "space_group": "R3m", "property": "relaxed structure and formation energy", "method": {"name": "r²SCAN", "program": "dft", "known_error": "On alloys and other crystals with few anions or none in our tests, it missed measured formation enthalpies by 0.05 eV per atom and volumes by 1.5% on average. Its competing phases and elements may have used any of our builds. Put on one zero, their energies agreed within 0.13 meV per atom in nine of ten, but about one magnetic run in fifty ended in another state."}, "notes": ["The values with spin–orbit coupling rest on a further run, with no atom moved. All the others leave it out.", "The hull is built from a list of measured and predicted phases of these elements, in the same method. Most of those were relaxed by a learned potential and then loosely by DFT, which in a few left the potential's cell as it was.", "In our tests the cohesive energies of 22 transition metals missed by 0.4 eV per atom on average, and a compound carries its elements' errors in proportion.", "The states at the Fermi level are averaged over about 0.1 eV.", "A label such as Zn1 counts that element's sites, in the structure's order.", "The formation energy is relative to hcp Mg, hcp Hf and hcp Zn.", "Our list of phases has no other structure of this formula, so none was compared."], "structure": {"cell": {"a": 8.69, "c": 12.989}, "sites": [["Mg", "3a", 0, 0, 0.0075], ["Hf", "3a", 0, 0, 0.3], ["Zn", "3a", 0, 0, 0.5311], ["Zn", "3a", 0, 0, 0.733], ["Zn", "9b", 0.1666, 0.8334, 0.1206], ["Zn", "9b", 0.167, 0.833, 0.4634], ["Zn", "9b", 0.1741, 0.8259, 0.8129], ["Zn", "18c", 0.003, 0.3091, 0.6322]], "relaxed_in": "r²SCAN", "before_relaxation": {"source": "a calculated one from the Alexandria database", "space_group": "R3m", "cell": {"a": 8.827, "c": 13.174}, "sites": [["Mg", "3a", 0, 0, 0], ["Hf", "3a", 0, 0, 0.2989], ["Zn", "3a", 0, 0, 0.5303], ["Zn", "3a", 0, 0, 0.7334], ["Zn", "9b", 0.1676, 0.8324, 0.1177], ["Zn", "9b", 0.1688, 0.8312, 0.4639], ["Zn", "9b", 0.1775, 0.8225, 0.8134], ["Zn", "18c", 0.0021, 0.3085, 0.6318]]}}, "values": {"formation_energy_eV_per_atom": -0.081, "energy_above_hull_meV_per_atom": 20, "cohesive_energy_eV_per_atom": 1.82, "band_gap_eV": 0.0, "states_at_fermi_level_per_eV_per_atom": 0.21, "unenhanced_sommerfeld_coefficient_mJ_per_K2_per_mol_of_atoms": 0.5, "density_g_per_cm3": 7.71, "volume_Å3_per_atom": 14.9, "magnetic_order": "none", "formation_energy_with_spin_orbit_eV_per_atom": -0.08, "band_gap_with_spin_orbit_eV": 0.0, "states_at_fermi_level_with_spin_orbit_per_eV_per_atom": 0.21, "dimensions_of_bonding": 3, "is_polar": true, "nearest_neighbours_Å": {"Zn–Zn": 2.48, "Mg–Zn": 2.91, "Hf–Zn": 3.0}, "neighbours": {"Mg": "12 Zn (3 at 2.91, 3 at 3.00 and 6 at 3.04 Å)", "Hf": "19 Zn at 3.00 to 3.42 Å", "Zn1": "13 Zn at 2.62 to 2.98 Å and 1 Hf at 3.00 Å", "Zn2": "13 Zn at 2.62 to 2.98 Å", "Zn3": "9 Zn at 2.48 to 2.70 Å, 1 Mg at 2.91 Å and 2 Hf at 3.21 and 3.42 Å [icosahedron]", "Zn4": "10 Zn at 2.51 to 2.66 Å and 1 Hf at 3.29 Å", "Zn5": "9 Zn at 2.48 to 2.82 Å, 1 Mg at 3.00 Å and 1 Hf at 3.12 Å", "Zn6": "10 Zn at 2.54 to 2.98 Å, 1 Hf at 3.03 Å and 1 Mg at 3.04 Å"}, "shortest_distances_of_other_pairs_Å": {"Mg–Hf": 3.8}, "lowest_mixture_of_other_formulas": [{"formula": "HfZn12", "space_group": "I4/mmm", "share_of_atoms": 0.603, "formation_energy_eV_per_atom": -0.106, "structure_is_from": "Alexandria"}, {"formula": "Mg2Zn11", "space_group": "Pm-3", "share_of_atoms": 0.342, "formation_energy_eV_per_atom": -0.084, "structure_is_from": "the Materials Project"}, {"formula": "Hf5Zn39", "space_group": "C2/m", "share_of_atoms": 0.055, "formation_energy_eV_per_atom": -0.155, "structure_is_by_analogy": true}], "energy_above_that_mixture_meV_per_atom": 20}, "notes_on_the_results": {"notes": ["DFT reaches this structure both by itself and after a learned potential has taken the relaxation's first steps. No distortion of lower symmetry was looked for, except any that an order of spins or orbitals brings, so the crystal may be unstable against one.", "No lower state came from starting with parallel spins."]}, "run_times": {"relaxation_and_ground_state": ["The learned potential PET-MAD, first guess at the structure, which DFT may not use (19 atoms): 19 s on 4 vCPUs (AMD EPYC).", "r²SCAN single point, 5 runs (19 atoms): from 21 s (32 k-points, spin-polarised) to 48 s (112 k-points, spin-polarised, light settings) on 4 vCPUs, summing to 2.8 min.", "r²SCAN single point (19 atoms, 400 k-points): 18 s on 16 vCPUs (AMD EPYC).", "r²SCAN relaxation, 3 runs (19 atoms): from 12 s (50 k-points, 5 steps) to 25 s (400 k-points, 4 steps) on 16 vCPUs (AMD EPYC), summing to 62 s.", "r²SCAN single point with band energies (19 atoms, 175 k-points, bands at 98 k-points): 26 s on 16 vCPUs (AMD EPYC).", "r²SCAN single point with density of states (19 atoms, 80 k-points, 640-point k-mesh for the density of states): 20 s on 16 vCPUs (AMD EPYC).", "r²SCAN+SOC single point with density of states (19 atoms, 80 k-points, 640-point k-mesh for the density of states): 2.3 min on 16 vCPUs (Intel Xeon).", "Together these used 83 vCPU-minutes."]}}